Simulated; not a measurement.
{"formula": "Ti5Ni4Ir", "space_group": "P4/mmm", "property": "magnetic ground state among collinear orders", "method": {"name": "r²SCAN", "program": "dft", "known_error": "On metals with no moment on V to Ni or in an f shell in our tests, it told rightly whether a magnet has a net moment or is an antiferromagnet in 4 of 7, gave moments to 7 of 18 that have no magnetic order, and made weak magnets' moments several times too large. Its competing phases and elements may have used any of our builds. Put on one zero, their energies agreed within 0.13 meV per atom in nine of ten, but about one magnetic run in fifty ended in another state."}, "notes": ["The moments are spins alone, and a site's is that within a sphere whose radius is about 0.4 of its atom's shortest bond.", "A label such as Ti2 counts that element's sites, in the structure's order.", "The values with spin–orbit coupling rest on a further run, with no atom moved and the spins started along c. All the others leave it out.", "r²SCAN can give a metal moments that are too large, or that the real one lacks, and can choose the wrong order."], "caution": "Some of these results are doubtful; see the notes after them.", "values": {"magnetic_order": "antiferromagnetic", "kind_of_order_is_decided_in_this_method": false, "net_moment_μB_per_formula_unit": 0.0, "site_moments_μB": {"Ti2": [0.55, -0.55], "Ni1": [0.04, -0.04], "Ni2": [0.07, -0.07]}, "with_spin_orbit": {"sizes_of_spin_moments_μB": {"Ti": {"from": 0.0, "to": 0.54}}}, "without_it_on_the_same_k_points": {"sizes_of_spin_moments_μB": {"Ti": {"from": 0.0, "to": 0.54}}}, "list_of_orders": [{"order": "the ground state's order (spins opposed in none of the Ti2–Ti2 pairs at 2.96 Å, all at 6.19 Å and all at 9.47 Å)", "energy_meV_per_magnetic_atom": -4.2}, {"order": "spins opposed in none of the Ti2–Ti2 pairs at 2.96 Å, all at 6.19 Å and none at 9.47 Å", "energy_meV_per_magnetic_atom": -4.0}, {"order": "spins opposed in none of the Ti2–Ti2 pairs at 2.96 Å, none at 6.19 Å and all at 9.47 Å", "energy_meV_per_magnetic_atom": -0.7}, {"order": "parallel spins", "energy_meV_per_magnetic_atom": 0}]}, "structure": {"cell": {"a": 2.963, "c": 15.661}, "sites": [["Ti", "1a", 0, 0, 0], ["Ti", "2g", 0, 0, 0.1976], ["Ti", "2g", 0, 0, 0.3932], ["Ni", "2h", 0.5, 0.5, 0.089], ["Ni", "2h", 0.5, 0.5, 0.3059], ["Ir", "1d", 0.5, 0.5, 0.5]], "relaxed_in": "r²SCAN", "starting_structure": "a calculated one from the Alexandria database"}, "ground_state": {"method": "r²SCAN", "program": "dft", "energy_above_hull_meV_per_atom": 67}, "notes_on_the_results": {"notes": ["By their coarse meshes of k-points, the list's energies can be several meV off.", "The magnetic order is undecided, since the lowest states are too close to rank with confidence. One of them has a net moment of 1.6 μB per formula unit, and the values are for another. Spins are parallel out to 5.93 Å, and opposed in all of the Ti2–Ti2 pairs at 6.19 Å and in none at 6.63 Å. The spins form alternating (001) layers, 6.2 to 9.5 Å apart.", "This is the lowest state found from 14 collinear starts. The list's distances and energies, per magnetic atom, are from rougher runs with fewer k-points, on the structure relaxed from parallel spins. With the full k-points, and relaxed only where that promised a gain, this state lies 3.6 meV per magnetic atom below parallel spins. Relaxing this order promised next to no gain, so its structure is the one to which the parallel start relaxed. The list leaves out further states, from +8.8 up. The atoms that count as magnetic here are 2/5 of the Ti."]}}